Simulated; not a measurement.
{"formula": "FrLiWO4", "space_group": "I-4", "property": "Bader charges", "method": {"name": "r²SCAN+U (U = 3 eV on W), with Bader's analysis of the density", "program": "our DFT code", "known_error": "In our tests on over 100 crystals, our DFT code's and VASP's mean charges of an element differed by 0.01 e in the median, and by about 0.3 e at most, in perchlorates, where our DFT code's match a calculation with all the electrons."}, "notes": ["A Bader charge is not an oxidation state: in a salt it's usually smaller, and in an alloy it also counts how the atoms share the space.", "Our own script averages the atoms' charges, and gives any maximum of the density on a bond between two like atoms of a non-metal or metalloid to those atoms.", "The values leave out spin–orbit coupling.", "The remaining notes are on the crystal's structure and ground state.", "Nearly all the compounds of Fr from which the hull is built are copies of like elements' compounds, so a missing competing phase is likelier than usual.", "In our tests on oxides, the gap in r²SCAN with a U missed measured ones by 0.5 eV on average, and was about as often too wide as too narrow."], "structure": {"cell": {"a": 5.974, "c": 8.388}, "sites": [["Fr", "2a", 0, 0, 0], ["Li", "2c", 0, 0.5, 0.25], ["W", "2b", 0, 0, 0.5], ["O", "8g", 0.0438, 0.2391, 0.3776]], "relaxed_in": "r²SCAN+U (U = 3 eV on W)", "starting_structure": "a guess, made by putting other elements into another crystal's structure, with its cell estimated from like compounds, by learned potentials and a fit to DFT's volumes"}, "values": {"mean_charges_e": {"Fr": 0.92, "Li": 0.9, "W": 2.97, "O": -1.2}, "mean_basin_volumes_Å3": {"Fr": 41.6, "Li": 2.9, "W": 12.1, "O": 19.8}}, "ground_state": {"method": "r²SCAN+U", "program": "our DFT code", "energy_above_hull_meV_per_atom": 0, "magnetic_order": "none"}, "notes_on_the_results": {"notes": ["The basins leave out 9% of the cell, where the density is under 0.001 electrons per bohr³."]}, "run_times": {"this_property": ["Our DFT code, r²SCAN+U single point with Bader charges (7 atoms, 7×7×7 k-mesh): 36 s on 4 vCPUs (Intel Xeon)."]}}